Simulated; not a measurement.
{"defect": "Mg in place of Ga", "passivant": "H", "place": "3.2 Å into the GaN from interface 1, the Ga face, (0001), of GaN under Si₃N₄", "stack": "Si₃N₄ on the polar faces of GaN", "series": ["H beside an impurity on one Ga site of GaN (at Ga120) in a stack of Si₃N₄ on the polar faces of GaN, by the impurity", "H beside Mg on the Ga site of GaN in a stack of Si₃N₄ on the polar faces of GaN, by its depth at interface 1, the Ga face, (0001), of GaN under Si₃N₄"], "model": "The clean cell has 292 atoms and is 11.5 × 11.5 Å in the plane. It repeats 12 Å of GaN and 11 Å of amorphous Si₃N₄, with no vacuum. In the plane the GaN has r²SCAN's lattice constant (a = 3.184 Å). The film is one small network of about 3.0 g/cm³, which stands in for the glass. 10% of its atoms are H, which its band edges and permittivity leave out. Interface 1 has 13 Ga–N bonds to the film. Interface 2 has seven N–Si bonds to the film, with three threefold N atoms left unbonded to it. Both faces' bonding was chosen by counting electrons, to fill every bond and to offset the crystal's polarisation. In r²SCAN the highest filled level, which lies mostly on N in the film, is 0.4 eV over the channel's valence edge. The cell has one twofold N atom, five fourfold N atoms and one fivefold Si atom. The cell is one of 48 networks that were annealed by switching bonds under a model of springs, with 21 H atoms on chosen sorts of site. The learned potential PET-MAD relaxed the lowest, and r²SCAN chose among eight for a low energy, a clean gap, a small field in the channel and a usual density. The cell was aged until 47 anneals and pushes with PET-MAD proposed nothing that r²SCAN put 0.01 eV lower. r²SCAN then relaxed its atoms and its period. A real interface has many local structures, and this is only one.", "method": "Plane-wave PAW DFT in our DFT code, with waves that fade out about a cutoff of 510 eV and end at 561, the one k-point (¼, ¼, ¼) and 0.01 eV of Gaussian smearing. The meta-GGA r²SCAN and the screened hybrid HSE06 each relaxed all the atoms, at a fixed lattice. The learned potential PET-MAD, which knows no charge, relaxed 52 starts of the bare defect and 138 with the passivant, and proposed their forms. Rough neutral single points, and then the relaxed states' orbitals, suggested which charges could be stable with the Fermi level between about 0.0 and 3.5 eV on HSE06's scale below. No charge past ±4 was tried, nor past ±2 in a cell that differs from the clean one only by an O atom or an added H. r²SCAN relaxed the likeliest forms, and any that were built by rule, with the charge +1, 0 or −1 when bare and 0 with the passivant. In each charge that the bare defect or the passivated one held, it also relaxed any new form among the lowest two that another learned potential found from those forms and 32 or more distortions. For the bare and the passivated defect that search had two rounds, whose starts and forms are counted together, repeats included. The second had more and other distortions, and handed up to twice as many forms to r²SCAN. HSE06 relaxed the lowest of them, and further starts. Each charge's lowest state was then solved again with a free spin and a search for lower electronic states. A charge counts only if it stays at the defect, and its periodic images are removed by this study's own solution of Komsa and Pasquarello's model for layered dielectrics. The single points are only of the charges that HSE06 holds. So small a cell can't show a shallow level. A layer's band edges are calculated apart, in the same functional on a k-mesh, and lined up by the potential at its inner atoms. They are the bulk material's, and lack a thin layer's confinement, though a monolayer's are those of the lone sheet. A crystal's have r²SCAN's shift from spin–orbit coupling, which nothing else has, and a glass's lie in the tails of its bands. No energy has vibrations or temperature.", "known_errors": "Against 10 measured activation energies of H₂'s reaction with dangling bonds and of the H's loss, with zero-point terms, HSE06 was 0.35 eV off on average (16% of their size). That missed our marks, but beat predicting no change between like cases. The others' mean misses were: HISS 0.36 eV (17%), r²SCAN 0.39 eV (18%). At the Si and Ge of a channel, its barriers counted from H₂ in the gas were on average 0.33 eV too low (21%), and its energies to free an H atom 0.48 eV too high (18%). Some of the measured barriers count from H₂ dissolved in the oxide, which could move that first error by 0.1 eV (6%) either way. Those are all in Si, SiGe, SiC or SiO₂, and no other material's, passivant's or step's energy was checked. r²SCAN's anharmonic X–H stretches were on average 2.6% from 12 measured ones, some of them on free surfaces. That failed our check, as it did no better between like cases than predicting no change. Against 10 measured levels of dangling bonds at Si and SiC under SiO₂, HSE06 was 0.58 eV off on average (28% of the gap). That failed our check, as it did no better between like cases than predicting no change. On Si its +1/0 levels were on average 0.31 eV too low (28%), and its 0/−1 levels 0.13 eV too high (12%). On SiC those of a C adatom over a second-layer C, which may not be the measured centre, were 2.01 eV too high (62%). On the hollow site, which was tried afterwards, its +1/0 level was 0.43 eV too low (13%), and its 0/−1 level 0.92 eV too high (28%). Against 46 measured levels of main-group defects in bulk crystals, placed in the middle of such stacks' channels, HSE06 gave a value for 43, and was 0.13 eV off on average (7% of the gap). That missed our marks, but beat predicting no change between like cases. Against 24 measured levels of transition metals placed likewise, HSE06 was 0.18 eV off on average (13% of the gap). That passed our check. Against 9 measured levels in insulators, which are less surely assigned, HSE06 gave a value for 7, and was 0.54 eV off on average (8% of the insulator's calculated gap), mostly too low. That missed our marks, but beat predicting no change between like cases. Against 36 measured valence offsets at insulators, HSE06 was 0.73 eV off on average (36% of their size), mostly too low. That missed our marks, but beat predicting no change between like cases. HSE06's isotropic hyperfine couplings were a median of 22% from 9 measured ones. That missed our marks, but beat predicting no change between like cases. This stack's HSE06 barrier for holes from amorphous Si₃N₄ into GaN, at its (0001) face, is 0.10 eV (23%) over the median of 4 laboratories' measurements, which span 1.6 eV. This stack's HSE06 barrier for holes from GaN into amorphous Si₃N₄, at its (000-1) face, is 0.51 eV (11% of the latter layer's calculated gap) under the median of 2 laboratories' measurements. At the nitride's K centre (a dangling bond on Si with three N behind it), HSE06 had the neutral's spin on that Si, as measured, at 6 of 6 sites, and the measured negative U at 2 of 6 sites (with no value at 1). The mean of its two levels was 1.22 eV too low (27% of the gap). This is no independent check. A 4×4 k-mesh moved r²SCAN's formation energies of seven defects by up to 0.03 eV (about 1%) in a stack on Si that is 12 Å wide, and a Si vacancy's by 0.18 eV (about 5%) in one of 11 Å. The search for forms had one round unless the method says two, and it can miss a lower one, above all in a glass. After one round, a harder search put some charge over 0.1 eV lower in r²SCAN in 18 of 70 random defects, by 0.55 eV on average (19% of those formation energies) and up to 1.3. After two, a third round did so in 8 of 50 others, by 0.47 eV on average (23% of those formation energies) and up to 1.0. A state with fewer than two unpaired electrons had our DFT code's light search for lower electronic states, and its standard one lowered none of 180 such states. In 139 defects, VASP's r²SCAN levels on the same structures differed by 0.02 eV on average (0.8% of the first layer's HSE06 gap). In 73 cases drawn at random, a wider search from another seed found a passivated form over 0.1 eV lower in r²SCAN for 21, by up to 3.44 eV (74% of its binding energy). In 69 cases, VASP's r²SCAN binding energy on the same structures differed by 0.03 eV on average (0.5%).", "notes": ["The lone interstitial: In HSE06's charge +1 it brings the new bonds N5–Ga50 and N65–H293.", "In HSE06 the valence band of amorphous Si₃N₄ reaches into the gap of GaN, to 0.55 eV, so a level or a Fermi level under that lies in that band.", "Bare: None of the other charges that were tried gave HSE06 a deep level in that range. This cell can't show a shallow level.", "With the passivant: No other charge was run, as no form had an orbital at the defect that could take one in that range. This cell can't show a shallow level.", "With the passivant: In charge 0 it lies 0.8 Å into the GaN from interface 1, the Ga face, (0001), of GaN under Si₃N₄."], "conventions": "Edges, levels and orbitals count from each functional's own valence edge of GaN, where that layer comes nearest to the bare defect, though a lone interstitial inside that layer counts from the edge at its own place. A built-in field makes that edge vary with depth, which moves any energy that changes the charge. A binding energy is what it takes to remove the passivant, and a reaction energy is negative where passivation gives energy off. An energy at an edge or at mid-gap has the Fermi level there in GaN, and each defect in its lowest held charge. Atoms keep their numbers in the clean stack, added ones follow those, and z runs across the layers. Each near atom is at its periodic image nearest the defect, so a bond may cross the cell's edge. An IAO charge is an atom's charge in our DFT code's intrinsic atomic orbitals.", "band_edges_eV": {"HSE06": {"GaN": {"valence": 0.0, "conduction": 3.21}, "amorphous Si₃N₄": {"valence": 0.55, "conduction": 4.99}}, "HISS": {"GaN": {"valence": 0.0, "conduction": 4.06}, "amorphous Si₃N₄": {"valence": 0.45, "conduction": 5.72}}, "TASK": {"GaN": {"valence": 0.0, "conduction": 3.11}, "amorphous Si₃N₄": {"valence": 0.63, "conduction": 5.15}}, "r²SCAN": {"GaN": {"valence": 0.0, "conduction": 2.36}, "amorphous Si₃N₄": {"valence": 0.61, "conduction": 4.16}}, "G₀W₀ from HSE06, in the bulk crystal, on HSE06's scale, with no like correction to the defect's levels": {"known_error": "G₀W₀'s edges aren't shown to be better than the hybrids'. It has no vertex terms or vibrations, its gap of Si is 1.41 eV, or 26% over the 1.12 measured at room temperature, and a start from r²SCAN made seven crystals' gaps 6 to 15% narrower.", "GaN": {"valence": -0.8, "conduction": 3.11}}}, "binding_energy_eV": {"against a free H atom": {"at the valence edge": {"HSE06": 5.29, "HISS": 5.77, "r²SCAN": 4.73}, "at mid-gap": {"HSE06": 3.68, "HISS": 3.74, "r²SCAN": 3.55}, "at the conduction edge": {"HSE06": 2.08, "HISS": 1.72, "r²SCAN": 2.36}}, "against interstitial H, as found at one place 4.9 Å into the GaN": {"at the valence edge, where HSE06 gives that the charge +1": {"HSE06": 1.57, "r²SCAN": 1.59}, "at mid-gap, where HSE06 gives that the charge +1": {"HSE06": 1.57, "r²SCAN": 1.59}, "at the conduction edge, where HSE06 gives that the charge +1": {"HSE06": 1.57, "r²SCAN": 1.59}}}, "reaction_energy_at_mid-gap_eV": {"exchanging atoms with H₂ molecules": {"HSE06": -1.42, "HISS": -1.48, "r²SCAN": -1.21}}, "effect on the gap of GaN": {"bare, it has the charge −1 across the gap, as a fixed charge or an ionised acceptor; with the passivant, it is neutral across the gap": ["HSE06", "HISS", "r²SCAN"]}, "lowest_held_charges_as_the_Fermi_level_rises_through_that_gap": {"bare": {"HSE06": ["−1"], "HISS": ["−1"], "TASK": ["−1"], "r²SCAN": ["−1"]}, "passivated": {"HSE06": ["0"], "HISS": ["0"], "r²SCAN": ["0"]}}, "charge_transition_levels_eV": {"bare": "No deep level was found.", "passivated": "No deep level was found."}, "agreement_of_the_functionals": {"spread_of_the_binding_energy_at_mid-gap": "0.19 eV, or 5% of HSE06's binding energy", "all_give_the_reaction_with_the_elements_one_sign": true, "all_give_one_effect_on_the_gap": true}, "bare_at_mid-gap_in_HSE06": [{"charge": "−1", "net_spin_moment_mu_B": 0, "atoms": [{"atom": "Mg293", "bonds_angstrom": {"N97": 2.032, "N105": 2.041, "N104": 2.063, "N135": 2.153}, "bond_angles_degrees": [106.0, 106.1, 109.0, 110.2, 110.5, 114.7], "iao_charge": 1.62}], "new_bonds_angstrom": {"N97–Mg293": 2.03, "N104–Mg293": 2.06, "N105–Mg293": 2.04, "N135–Mg293": 2.15}, "largest_move_of_a_host_atom_angstrom": {"within 5 Å": 0.13, "beyond": 0.08}, "included_correction_for_periodic_images_eV": 0.1}], "passivated_in_HSE06": [{"charge": "0", "net_spin_moment_mu_B": 0, "atoms": [{"atom": "Mg293", "bonds_angstrom": {"N97": 2.021, "N105": 2.03, "N104": 2.06, "N135": 2.207}, "bond_angles_degrees": [106.5, 106.6, 110.0, 110.1, 110.3, 113.2], "iao_charge": 1.62}, {"atom": "H294", "bonds_angstrom": {"N253": 1.022}, "iao_charge": 0.31}], "new_bonds_angstrom": {"N97–Mg293": 2.02, "N104–Mg293": 2.06, "N105–Mg293": 2.03, "N135–Mg293": 2.21, "N253–H294": 1.02}, "largest_move_of_a_host_atom_angstrom": {"within 5 Å": 0.17, "beyond": 0.1}, "included_correction_for_periodic_images_eV": -0.03, "near_atoms_angstrom": {"N135": [0.17, 0.53, -0.14], "Ga149": [-0.28, -1.31, 0.02], "Mg293": [0.16, 0.46, -2.35], "H294": [-0.16, -0.46, 2.35], "N253": [-0.37, -1.41, 2.04], "N104": [-0.29, -1.4, -3.1], "H156": [-1.08, 1.78, 2.87], "N240": [2.66, 0.57, 2.35], "N105": [-1.23, 1.74, -3.09], "Si198": [-2.06, -1.85, 2.55], "Si211": [0.95, -2.48, 2.68], "N97": [1.99, 0.94, -3.07], "N276": [2.51, -2.1, 2.12], "N242": [0.3, 1.38, 4.04], "Ga106": [2.37, 2.67, -2.37], "Ga114": [-0.75, 3.47, -2.46], "Si229": [2.01, 1.36, 3.64], "N262": [-1.91, -1.36, 4.23], "N275": [0.7, -2.46, 4.4]}}], "hydrogen's_vibrations_in_r²SCAN": {"charge": "0", "stretches_with_only_that_bond's_atoms_moving_per_cm": [{"bond": "N253–H294", "length_angstrom": 1.024, "with_H": {"harmonic": 3376, "anharmonic_fundamental": 3217}, "with_D": {"harmonic": 2467, "anharmonic_fundamental": 2382}}], "harmonic_modes_of_its_H_with_all_other_atoms_held_per_cm": [926, 1104, 3271], "their_zero_point_energy_eV": {"H": 0.329, "D": 0.232}}, "higher_forms_with_the_passivant": {"charge 0": {"r²SCAN": [{"eV_higher": 0.83, "net_spin_moment_mu_B": 0, "new_bonds_angstrom": {"N97–Mg293": 1.99, "N104–Mg293": 2.01, "N105–Mg293": 2.0, "N135–H294": 1.04}}, {"eV_higher": 1.32, "net_spin_moment_mu_B": 0, "new_bonds_angstrom": {"N97–Mg293": 2.15, "N97–H294": 1.02, "N104–Mg293": 2.05, "N105–Mg293": 2.03, "N135–Mg293": 2.13}}, {"eV_higher": 1.35, "net_spin_moment_mu_B": 0, "new_bonds_angstrom": {"N97–Mg293": 2.0, "N104–H294": 1.01, "N105–Mg293": 2.0, "N135–Mg293": 2.0, "Mg293–H294": 1.92}}, {"eV_higher": 1.44, "net_spin_moment_mu_B": 0, "new_bonds_angstrom": {"N97–H294": 1.03, "N104–Mg293": 2.08, "N105–Mg293": 1.99, "N135–Mg293": 2.04, "Mg293–H294": 1.84}}, {"eV_higher": 1.51, "net_spin_moment_mu_B": 0, "new_bonds_angstrom": {"N97–H294": 1.03, "N104–Mg293": 2.01, "N105–Mg293": 2.04, "N135–Mg293": 2.04, "Mg293–H294": 1.83}}, {"eV_higher": 1.71, "net_spin_moment_mu_B": 0, "new_bonds_angstrom": {"N97–H294": 1.02, "N104–Mg293": 1.99, "N105–Mg293": 1.97, "N135–Mg293": 2.13, "Mg293–H294": 1.81}}, {"eV_higher": 1.84, "net_spin_moment_mu_B": 0, "new_bonds_angstrom": {"N91–H294": 1.01, "N97–Mg293": 2.04, "N104–Mg293": 2.06, "N105–Mg293": 2.04, "Ga106–H294": 1.91, "N135–Mg293": 2.14}, "broken_bonds_angstrom": {"N91–Ga106": 2.82}}]}}, "run_times": ["r²SCAN relaxation in our DFT code, 19 runs (292 to 293 atoms): 60 to 903 s each on 16 vCPUs (AMD EPYC, Intel Xeon).", "search of the defect's forms with the learned potential PET-MAD, 6 runs (292 to 293 atoms): 169 to 749 s each on 16 vCPUs (AMD EPYC, Intel Xeon).", "r²SCAN single point with a search for lower states in our DFT code, 4 runs (292 to 293 atoms): 124 to 408 s each on 16 vCPUs (AMD EPYC, Intel Xeon).", "r²SCAN rough single points on the proposed forms in our DFT code, 16 runs (292 to 293 atoms): 98 to 339 s each on 16 vCPUs (AMD EPYC, AMD EPYC 9755, AMD EPYC 9R45, Intel Xeon, Intel Xeon 6975P-C).", "r²SCAN relaxation in our DFT code, 30 runs (292 to 293 atoms): 11 to 35 s each on one H100.", "relaxations with a learned potential, and not DFT, 11 runs (292 to 293 atoms): 4 to 16 s each on one shared H100.", "r²SCAN single point with a search for lower states in our DFT code, 3 runs (292 to 293 atoms): 13 to 19 s each on one H100.", "HSE06 relaxation in our DFT code (292 atoms): 520 s on 16 vCPUs (AMD EPYC).", "HSE06 single point with a search for lower states in our DFT code (292 atoms): 599 s on 32 vCPUs (AMD EPYC).", "HSE06 relaxation in our DFT code, 6 runs (292 to 293 atoms): 17 to 63 s each on one H100.", "HSE06 single point with a search for lower states in our DFT code, 5 runs (292 to 293 atoms): 39 to 52 s each on one H100.", "HISS single point with a search for lower states in our DFT code, 2 runs (292 to 293 atoms): 54 to 74 s each on one H100.", "HISS single point with a search for lower states in our DFT code (292 atoms): 620 s on 32 vCPUs (AMD EPYC).", "TASK single point with a search for lower states in our DFT code (292 atoms): 15 s on one H100.", "TASK single point with a search for lower states in our DFT code (292 atoms): 135 s on 16 vCPUs (AMD EPYC).", "r²SCAN displacements of hydrogen in our DFT code (293 atoms): 685 s on 16 vCPUs (Intel Xeon 6975P-C)."]}